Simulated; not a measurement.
{"property": "hyperfine couplings of a paramagnetic defect, as ESR and ENDOR would see them", "host": "β-Si₃N₄", "formula": "Si3N4", "defect": "Hf on a site of Si next to a vacancy of N", "symbol": "Hf_Si–v_N", "charge": -2, "spin_S": "1/2", "lies_on": "site 2 of N's 2 kinds (3 Si at a mean 1.74 Å in the crystal)", "method": "Every coupling is calculated by DFT, and not measured, in the plane-wave PAW program VASP 6.6.1 (a patched build), with the tensors as in Szász, Hornos, Marsman and Gali (Phys. Rev. B 88, 075202). Each is under its method's name: the screened hybrid HSE06; DD-PBE0, an unscreened hybrid with a share of 1/ε∞ = 0.248 of exact exchange (with ε∞ from r²SCAN in our DFT code); the meta-GGA r²SCAN; or the GGA PBEsol. With less exact exchange a trapped carrier tends to spread further. The cell has 168 sites, on r²SCAN's lattice from our DFT code, with the Γ point alone, a cutoff of 400 eV and the PAW files Hf_sv, N and Si_GW. The starting structure and the spin came from an earlier search over sites, shapes and spins, in r²SCAN and HSE06 in our DFT code. HSE06 relaxed it at that spin, aiming at forces under 0.05 eV/Å. Each method was then made self-consistent at that one structure and spin, from HSE06's orbitals. The contact term includes VASP's perturbative term for the core's polarisation at N, which VASP finds with a GGA's potential in every method. It leaves out the frozen core's polarisation at Hf and Si. No quadrupole coupling is given for Hf, as the field gradient there depends too much on the PAW file or on spin–orbit coupling. The calculation is scalar-relativistic, with no spin–orbit coupling, and so has no g shift and no orbital term. It has no vibrations either. Nuclear spins, moments and abundances are from EasySpin's table, after Stone (IAEA INDC(NDS)-0658 and 0650).", "lab_check": "Couplings of a host's own d metal, or of a guest like it, with spin in its d shell are hardly checked, and may be as poor as those of other transition metals. For transition-metal guests' own nuclei, the method missed its check against 28 measured couplings: HSE06's median error in a coupling's size was 39%, with 8 within 30%. DD-PBE0's was 39%, r²SCAN's 51% and PBEsol's 48%. Even the 16 d³ and d⁵ ions of V to Fe, which have little orbital moment, were all too small in size in HSE06, by 30 to 57%. The 5 d⁷ and d⁸ ions of Co, Ni and Cu, whose orbital term is left out, were all too large, by 15 to 216%. For nuclei other than transition-metal guests' own, the method passed its check against 73 measured couplings of 45 centres: HSE06's median error in a coupling's size was 7%, with 65 within 30%. DD-PBE0's was 7%, r²SCAN's 10% and PBEsol's 19%. HSE06's median error in 16 measured quadrupole couplings' sizes was 8%, and 58 of 71 centres had the point group of their source's model. Signs weren't checked, and many of the measured values were read from abstracts or from others' tables. Another 8 measured centres have no finished calculation.", "known_error": "In tests in HSE06 on a few centres, the largest coupling of the atom with the most spin changed by up to 7% in a cell twice as large (5 centres, in SiC, AlN, Si₃N₄ and HfO₂), by up to 3% with a higher cutoff and finer grids (9 centres), and by under 1% when relaxed further (10). In the first two of those tests, weaker couplings changed by up to 11% and 6%. All of those were at the Γ point. For five more centres in smaller cells of InGaZnO₄, In₂O₃ and ZnO, three of them at a mean-value point, the higher cutoff and finer grids changed none by over 4%. In narrower gaps the spin reaches further, and the errors are larger: for Se⁺ in Si, in PBEsol, 512 sites on a mesh changed the nearest Si's coupling by about 20%, and a weaker one by over a factor of two. Each PAW file was tested on a few small radicals or free ions, against all-electron X2C in PySCF in the same functional, with the coupling's operator by our own code. Each isotope below has VASP's error in a for the worst test with s-like spin, and for the worst with pure p or d spin, whose a comes from polarisation alone, where there was such a test. Those errors are percentages of the all-electron HSE06 value, and a positive one lies on the side away from zero. With p or d spin, much of r²SCAN's and PBEsol's difference from HSE06 in a is this error in the core's treatment, so b and the atoms' spins compare the functionals more fairly. The field gradients weren't tested in that way. Quadrupole couplings of B, Zn, Ga, Ge and In may be somewhat off. Searching 61 defects again, with three times the random moves, found a lower state at 7 of their 183 stable charges (4%).", "definitions": "Couplings are for H = S·A·I, with the state's whole spin S, and include the sign of the isotope's magnetic moment. The isotropic part a is the contact term. The axial part b is half of the dipolar principal value of largest size, so an axial tensor has a + 2b along its axis and a − b across it. At g = 2, 28.0 MHz splits a line by 1 mT. Vzz is the electric field gradient's principal value of largest size, and η is |Vxx − Vyy|/|Vzz|. In the methods other than HSE06, b and Vzz are from the principal values whose axes lie nearest to HSE06's. An atom's spin is the net spin, in electrons, of all the space that is nearer to it than to any other atom, so a vacancy's is shared among its neighbours. The parts by angular momentum are those within its PAW sphere, which misses much of a diffuse orbital and can take in some of a neighbour's. Places are in Å from the defect's middle. They and the axes are in the Cartesian frame of the primitive cell below. A small v is a vacancy.", "notes": ["Spin lies in the d shell of Hf. Except in high-spin d⁵ and octahedral d³, the missing orbital term can change its couplings by up to a factor of three, or even their sign."], "structure_in_HSE06": {"in_words": "One Hf lies 0.34 Å from a 4-fold site of Si, with 3 N at 2.06 to 2.07 Å and 2 Si at 2.62 Å. A 3-fold site of N is empty, 1.41 Å from the Hf.", "atoms_as_element_x_y_z_spin": ["Hf -0.11 0.69 0.00 0.46", "Si 0.13 -1.47 -1.45 0.10", "Si 0.13 -1.47 1.45 0.10", "N 1.66 1.74 0.01 0.03", "N -0.99 1.51 1.69 0.02", "N -0.99 1.51 -1.69 0.02"]}, "spin_on_all_atoms_by_element": {"HSE06": {"Hf": 0.46, "N": 0.24, "Si": 0.3}, "DD-PBE0": {"Hf": 0.46, "N": 0.24, "Si": 0.3}, "r²SCAN": {"Hf": 0.45, "N": 0.25, "Si": 0.3}, "PBEsol": {"Hf": 0.42, "N": 0.26, "Si": 0.32}}, "isotopes": {"¹⁷⁷Hf": {"I": "7/2", "γ/2π_MHz/T": 1.728, "Q_barn": 3.37, "natural_abundance_percent": 18.6, "tests_on_radicals": {"with pure d spin": "none", "with s-like spin": {"all_electron_a_in_HSE06_MHz": 511, "VASP's_error_percent": {"HSE06": 10, "r²SCAN": 10, "PBEsol": 12}}, "VASP's_error_in_b_in_HSE06_percent": -7}}, "²⁹Si": {"I": "1/2", "γ/2π_MHz/T": -8.465, "natural_abundance_percent": 4.6832, "tests_on_radicals": {"with s-like spin": {"all_electron_a_in_HSE06_MHz": -416, "VASP's_error_percent": {"HSE06": 1, "r²SCAN": -5, "PBEsol": 2}}, "with pure p spin": {"all_electron_a_in_HSE06_MHz": -145, "VASP's_error_percent": {"HSE06": 3, "r²SCAN": -15, "PBEsol": 8}}, "VASP's_error_in_b_in_HSE06_percent": -1}}, "¹⁴N": {"I": "1", "γ/2π_MHz/T": 3.078, "Q_barn": 0.02044, "natural_abundance_percent": 99.632, "tests_on_radicals": {"with s-like spin": {"all_electron_a_in_HSE06_MHz": 127, "VASP's_error_percent": {"HSE06": 2, "r²SCAN": 13, "PBEsol": 5}}, "with pure p spin": {"all_electron_a_in_HSE06_MHz": 26.2, "VASP's_error_percent": {"HSE06": 6, "r²SCAN": 67, "PBEsol": 22}}, "VASP's_error_in_b_in_HSE06_percent": 3}}}, "about_the_shells": "No symmetry was imposed on the runs. The approximate point group has those of the crystal's operations that keep the nearby atoms within 0.07 Å (0.2 Å in a flexible network, if its bonds match), and the main spins and their couplings within 15%, in HSE06 or on a mesh if one was run. Spins and tensors are averaged over it, since the supercell and its k-point often have less symmetry than the defect. Where they split like nuclei by more than that, the group found is too low. A shell is the nuclei of one element that lie about as far from the defect's middle and whose principal values match within about 5% of the largest, by symmetry or by chance. Its values are their mean, and its place, neighbours and axis are those of one of them. Only the defect's own atoms, those with the most spin and the most strongly coupled are given, and none that lies nearly as close to the defect's image in the next cell. The values are for one frozen structure, whose spin can be gathered on fewer atoms than ESR finds. A real centre that hops or tunnels between like distortions shows their average, and one on another of the host's sites may differ.", "approximate_point_group": "Cs", "shells": [{"nucleus": "¹⁷⁷Hf", "count": 1, "role": "the defect's own and the one with the most spin in HSE06", "place_Å": "-0.11 0.69 0.00", "neighbours": "3 N at 2.06 to 2.07 Å", "spin_on_each_atom": {"HSE06": 0.458, "DD-PBE0": 0.456, "r²SCAN": 0.446, "PBEsol": 0.421}, "spin_in_its_sphere_in_HSE06": {"s": 0.002, "p": 0.01, "d": 0.302}, "isotropic_a_MHz": {"HSE06": -9.07, "DD-PBE0": -8.45, "r²SCAN": 4.13}, "axial_b_MHz": {"HSE06": 16.0, "DD-PBE0": 16.3, "r²SCAN": 14.9, "PBEsol": 15.0}, "principal_values_in_HSE06_MHz": [-35.2, 23.0, -15.0], "axis_of_b_in_HSE06": "1.00 -0.02 0.00"}, {"nucleus": "²⁹Si", "count": 2, "place_Å": "0.13 -1.47 -1.45", "from_the_nearest_atom_with_the_most_spin_Å": 2.62, "neighbours": "3 N at 1.80 to 1.82 Å", "spin_on_each_atom": {"HSE06": 0.099, "DD-PBE0": 0.099, "r²SCAN": 0.099, "PBEsol": 0.097}, "spin_in_its_sphere_in_HSE06": {"s": -0.006, "p": 0.007, "d": 0.011}, "isotropic_a_MHz": {"HSE06": 57.9, "DD-PBE0": 57.8, "r²SCAN": 55.6, "PBEsol": 42.5}, "axial_b_MHz": {"HSE06": -4.62, "DD-PBE0": -4.61, "r²SCAN": -5.09, "PBEsol": -4.53}, "principal_values_in_HSE06_MHz": [64.0, 61.1, 48.7], "axis_of_b_in_HSE06": "1.00 -0.01 -0.06"}, {"nucleus": "²⁹Si", "count": 1, "place_Å": "1.75 3.41 0.01", "from_the_nearest_atom_with_the_most_spin_Å": 3.29, "neighbours": "4 N at 1.68 to 1.75 Å", "spin_on_each_atom": {"HSE06": 0.008, "DD-PBE0": 0.008, "r²SCAN": 0.008, "PBEsol": 0.008}, "spin_in_its_sphere_in_HSE06": {"s": 0.004, "p": 0.004}, "isotropic_a_MHz": {"HSE06": -39.8, "DD-PBE0": -39.5, "r²SCAN": -40.9, "PBEsol": -44.7}, "axial_b_MHz": {"HSE06": -1.78, "DD-PBE0": -1.78, "r²SCAN": -1.79, "PBEsol": -1.7}, "principal_values_in_HSE06_MHz": [-43.3, -38.1, -37.8], "axis_of_b_in_HSE06": "0.39 0.92 0.00"}, {"nucleus": "²⁹Si", "count": 1, "place_Å": "2.95 0.66 0.00", "from_the_nearest_atom_with_the_most_spin_Å": 3.06, "neighbours": "4 N at 1.68 to 1.76 Å", "spin_on_each_atom": {"HSE06": 0.06, "DD-PBE0": 0.059, "r²SCAN": 0.058, "PBEsol": 0.061}, "spin_in_its_sphere_in_HSE06": {"s": 0.001, "p": 0.007, "d": 0.009}, "isotropic_a_MHz": {"HSE06": -7.04, "DD-PBE0": -6.96, "r²SCAN": -8.3, "PBEsol": -9.22}, "axial_b_MHz": {"HSE06": -2.76, "DD-PBE0": -2.74, "r²SCAN": -2.79, "PBEsol": -3.23}, "principal_values_in_HSE06_MHz": [-12.6, -4.63, -3.92], "axis_of_b_in_HSE06": "0.42 0.91 0.00"}, {"nucleus": "¹⁴N", "count": 2, "place_Å": "-1.23 -2.67 1.48", "from_the_nearest_atom_with_the_most_spin_Å": 3.84, "neighbours": "3 Si at 1.71 to 1.82 Å", "spin_on_each_atom": {"HSE06": 0.023, "DD-PBE0": 0.023, "r²SCAN": 0.025, "PBEsol": 0.023}, "spin_in_its_sphere_in_HSE06": {"s": 0.003, "p": 0.009}, "isotropic_a_MHz": {"HSE06": 9.71, "DD-PBE0": 9.77, "r²SCAN": 10.9, "PBEsol": 10.0}, "core's_part_of_a_in_HSE06_MHz": -0.5, "axial_b_MHz": {"HSE06": 0.78, "DD-PBE0": 0.79, "r²SCAN": 0.91, "PBEsol": 0.75}, "principal_values_in_HSE06_MHz": [11.3, 8.96, 8.89], "axis_of_b_in_HSE06": "0.11 0.95 -0.30", "quadrupole_coupling_eQVzz/h_MHz": {"HSE06": -2.33, "DD-PBE0": -2.34, "r²SCAN": -2.27, "PBEsol": -2.16}, "η_in_HSE06": 0.16}, {"nucleus": "²⁹Si", "count": 2, "place_Å": "-0.09 1.01 3.01", "from_the_nearest_atom_with_the_most_spin_Å": 3.03, "neighbours": "4 N at 1.68 to 1.75 Å", "spin_on_each_atom": {"HSE06": 0.003, "DD-PBE0": 0.003, "r²SCAN": 0.002, "PBEsol": 0.003}, "spin_in_its_sphere_in_HSE06": {"s": 0.001, "p": 0.002}, "isotropic_a_MHz": {"HSE06": -9.51, "DD-PBE0": -9.39, "r²SCAN": -9.63, "PBEsol": -11.2}, "axial_b_MHz": {"HSE06": -0.58, "DD-PBE0": -0.58, "r²SCAN": -0.58, "PBEsol": -0.65}, "principal_values_in_HSE06_MHz": [-10.7, -9.22, -8.63], "axis_of_b_in_HSE06": "0.66 -0.01 0.75"}, {"nucleus": "¹⁴N", "count": 2, "place_Å": "3.03 -0.28 1.47", "from_the_nearest_atom_with_the_most_spin_Å": 3.6, "neighbours": "3 Si at 1.72 to 1.74 Å", "spin_on_each_atom": {"HSE06": 0.038, "DD-PBE0": 0.038, "r²SCAN": 0.039, "PBEsol": 0.039}, "spin_in_its_sphere_in_HSE06": {"s": 0.002, "p": 0.013}, "isotropic_a_MHz": {"HSE06": 6.67, "DD-PBE0": 6.69, "r²SCAN": 7.65, "PBEsol": 6.54}, "core's_part_of_a_in_HSE06_MHz": -0.99, "axial_b_MHz": {"HSE06": 1.23, "DD-PBE0": 1.24, "r²SCAN": 1.37, "PBEsol": 1.22}, "principal_values_in_HSE06_MHz": [9.13, 5.49, 5.4], "axis_of_b_in_HSE06": "0.90 0.08 0.43", "quadrupole_coupling_eQVzz/h_MHz": {"HSE06": -2.34, "DD-PBE0": -2.34, "r²SCAN": -2.27, "PBEsol": -2.16}, "η_in_HSE06": 0.13}, {"nucleus": "²⁹Si", "count": 2, "place_Å": "-2.04 -3.16 -2.91", "from_the_nearest_atom_with_the_most_spin_Å": 5.2, "neighbours": "4 N at 1.71 to 1.75 Å", "spin_on_each_atom": {"HSE06": 0.002, "DD-PBE0": 0.002, "r²SCAN": 0.003, "PBEsol": 0.003}, "spin_in_its_sphere_in_HSE06": {"s": 0.001, "p": 0.001}, "isotropic_a_MHz": {"HSE06": -4.92, "DD-PBE0": -4.93, "r²SCAN": -5.41, "PBEsol": -6.11}, "axial_b_MHz": {"HSE06": -0.42, "DD-PBE0": -0.42, "r²SCAN": -0.47, "PBEsol": -0.45}, "principal_values_in_HSE06_MHz": [-5.75, -4.57, -4.43], "axis_of_b_in_HSE06": "0.64 -0.13 0.76"}], "agreement_between_methods": {"about": "Each is against HSE06. The overlap is 1 − Σ|s − s′|/Σ(|s| + |s′|) over all atoms, and is 1 where their spins are the same. The counts and the mean are over the shells above that have a principal value of 5 MHz or more in HSE06, and the mean is of the changes' sizes, in the principal value whose axis lies nearest to that of HSE06's largest. DD-PBE0 has nearly HSE06's share of exact exchange in this host, so their agreement is little test.", "DD-PBE0": {"overlap_of_the_atoms'_spins": 1.0, "shells_with_the_same_sign_of_a": "8 of 8", "same_strongest_shell": true, "mean_change_in_the_largest_principal_value_percent": 1}, "r²SCAN": {"overlap_of_the_atoms'_spins": 0.98, "shells_with_the_same_sign_of_a": "7 of 8", "same_strongest_shell": true, "mean_change_in_the_largest_principal_value_percent": 12}, "PBEsol": {"overlap_of_the_atoms'_spins": 0.96, "shells_with_the_same_sign_of_a": "8 of 8", "same_strongest_shell": false, "mean_change_in_the_largest_principal_value_percent": 16}}, "host_crystal": {"space_group": "P6_3/m", "primitive_cell_Å": ["0.0000 0.0000 -2.9061", "3.8027 -6.5865 0.0000", "-7.6055 0.0000 0.0000"], "supercell_matrix": [[0, 2, 1], [0, 1, -1], [-4, -1, 0]], "nearest_image_Å": 13.2}, "run_times": ["a rough start in PBEsol or PBEsol+U, an HSE06 relaxation, and the couplings in HSE06 and then in the three other methods, in VASP (167 atoms): 3,537 s on 16 vCPUs (AMD EPYC)."]}